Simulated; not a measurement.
{"formula": "C8H8N2O2S4Zn", "space_group": "P-1", "property": "orbital make-up of the electronic states", "method": {"name": "r²SCAN+rVV10, with Löwdin's projections of the states", "program": "our DFT code", "known_error": "In our tests on 61 crystals, our DFT code and VASP agreed within 0.05 eV on a centre and 1 point on a share nine times in ten, but another choice of orbitals often changes a share by 10 to 60% of itself, and typically moves a centre by 0.1 eV, or by 0.3 for an early metal's d and 0.7 for a metal's p."}, "notes": ["Our DFT code projects the states on free atoms' orbitals, made orthogonal by Löwdin's method, and our own script averages over energy, so counts and shares are approximate.", "A shell's centre is the mean energy of the middle 80% of its filled states, over all its element's atoms, and its marks are the means around their 10% and 90% points. Its count includes its share of the bonds, so a formally empty shell has one too.", "In our tests against measurement (in arXiv:1505.05245 and arXiv:2007.11150), r²SCAN put the d states of Zn and Cd 1.6 to 3.2 eV too high.", "Energies are from the valence-band top, and states are counted down to −12 eV, or −17 for Zn 3d. A shell may have gaps between its marks, so its centre is a mean and needn't be a level. Weight in a distant band can pull a mark far out, and the centre too.", "The shares of the highest filled and the lowest empty state are means over any states that are degenerate with them. Those within 0.3 eV can differ, since a flatter band nearby can outweigh that state.", "The rest of the states lies in shells that aren't named, such as most elements' outer s, or in no orbital, as between the atoms. Most metals' empty p shells aren't projected on, so their neighbours' counts and shares take in part of that weight.", "The remaining notes are on the crystal's structure and ground state.", "In a crystal of molecules, the gap in r²SCAN+rVV10 was typically 35 to 45% narrower than by G₀W₀ in our tests."], "caution": "Some of these results are doubtful; see the notes after them.", "values": {"filled_shells": {"N 2p": {"electrons_per_atom": 2.7, "centre_eV": -7.36, "lower_mark_eV": -11.1, "upper_mark_eV": -1.9}, "H 1s": {"electrons_per_atom": 0.6, "centre_eV": -5.7, "lower_mark_eV": -8.7, "upper_mark_eV": -3.8}, "Zn 3d": {"electrons_per_atom": 10.0, "centre_eV": -5.75, "lower_mark_eV": -6.5, "upper_mark_eV": -4.4}, "C 2p": {"electrons_per_atom": 2.7, "centre_eV": -5.35, "lower_mark_eV": -9.1, "upper_mark_eV": -1.7}, "O 2p": {"electrons_per_atom": 4.7, "centre_eV": -3.77, "lower_mark_eV": -8.7, "upper_mark_eV": -0.8}, "S 3p": {"electrons_per_atom": 4.1, "centre_eV": -3.34, "lower_mark_eV": -7.1, "upper_mark_eV": -0.6}}, "shares_within_0.3_eV_of_the_valence_band_top_percent": {"S 3p": 42, "C 2p": 27, "O 2p": 18, "N 2p": 9, "Zn 3d": 1, "H 1s": 1, "the rest": 2}, "shares_within_0.3_eV_of_the_conduction_band_bottom_percent": {"C 2p": 50, "S 3p": 25, "N 2p": 9, "O 2p": 3, "H 1s": 2, "the rest": 11}, "shares_of_the_highest_filled_state_percent": {"S 3p": 42, "C 2p": 25, "O 2p": 19, "N 2p": 10, "Zn 3d": 1, "the rest": 2}, "shares_of_the_lowest_empty_state_percent": {"C 2p": 50, "S 3p": 24, "N 2p": 9, "O 2p": 3, "H 1s": 2, "the rest": 12}}, "structure": {"cell": {"a": 7.475, "b": 7.546, "c": 11.647, "alpha": 103.56, "beta": 96.14, "gamma": 107.02}, "sites": [["N", "2i", 0.1174, 0.2689, 0.0161], ["N", "2i", 0.238, 0.465, 0.4829], ["H", "2i", 0.0096, 0.9785, 0.7386], ["H", "2i", 0.0565, 0.1551, 0.5706], ["H", "2i", 0.2435, 0.1101, 0.5005], ["H", "2i", 0.2751, 0.1776, 0.6598], ["H", "2i", 0.383, 0.0902, 0.8341], ["H", "2i", 0.4282, 0.149, 0.9937], ["H", "2i", 0.4626, 0.5548, 0.7619], ["H", "2i", 0.4581, 0.335, 0.9233], ["Zn", "2i", 0.1185, 0.4637, 0.2492], ["C", "2i", 0.0147, 0.0705, 0.826], ["C", "2i", 0.0689, 0.7506, 0.9932], ["C", "2i", 0.1685, 0.1709, 0.9149], ["C", "2i", 0.2112, 0.1999, 0.5782], ["C", "2i", 0.2863, 0.4058, 0.5829], ["C", "2i", 0.3128, 0.6554, 0.4949], ["C", "2i", 0.3706, 0.187, 0.9161], ["C", "2i", 0.4011, 0.5571, 0.6743], ["O", "2i", 0.129, 0.339, 0.382], ["O", "2i", 0.2455, 0.3736, 0.1153], ["S", "2i", 0.1661, 0.648, 0.8808], ["S", "2i", 0.1905, 0.8988, 0.132], ["S", "2i", 0.2827, 0.7577, 0.3816], ["S", "2i", 0.4467, 0.7708, 0.6364]], "relaxed_in": "r²SCAN+rVV10", "starting_structure": "a measured one from the Crystallography Open Database"}, "ground_state": {"method": "r²SCAN+rVV10", "program": "our DFT code", "energy_above_hull_meV_per_atom": 345, "magnetic_order": "none"}, "notes_on_the_results": {"notes": ["What a shell has below the lowest energy that is counted, as in the 2s bands of N, O and F, is left out, so its count can be short. That limit may run through a band here, so the marks and centres of N 2p may depend on it."]}, "run_times": {"this_property": ["Our DFT code, r²SCAN+rVV10 single point with density of states (50 atoms, 48 k-points, 320-point k-mesh for the density of states): 2.4 min on 16 vCPUs (AMD EPYC)."]}}